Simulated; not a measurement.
{"formula": "MnAs2O6", "space_group": "P-31m", "property": "refractive index and optical absorption", "method": {"name": "r²SCAN+U by independent particles, moved to HSE06's gap, without excitons, local fields, phonons or spin–orbit coupling", "program": "dft", "known_error": "We have no test on magnets, and in our tests on 54 other crystals with direct gaps over 1.2 eV, it missed the refractive index measured below the gap by 3% on average."}, "notes": ["In a magnet one shift for all transitions is crude, and those within an ion's own shell, which colour many such crystals, are missing.", "The onsets share the error of HSE06's gap. In our tests on eight chalcogenides of divalent manganese, HSE06 missed the measured gap by 0.3 eV on average, and was about 1 eV too narrow in the one oxide.", "The remaining notes are on the crystal's structure and ground state.", "In our tests on oxides of divalent Mn or Ni, the gap in r²SCAN with a U was mostly too narrow, by up to 1.8 eV.", "r²SCAN+U can choose the wrong magnetic order, or give one to a crystal that really has none."], "caution": "Some of these results are doubtful; see the notes after them.", "structure": {"cell": {"a": 4.811, "c": 4.711}, "sites": [["Mn", "1a", 0, 0, 0], ["As", "2d", "1/3", "2/3", 0.5], ["O", "6k", 0.369, 0, 0.284]], "relaxed_in": "r²SCAN+U (U = 1.7 eV on Mn)", "starting_structure": "a calculated one from the Materials Project"}, "values": {"refractive_index_at_long_wavelengths": 1.9, "electronic_permittivity": 3.62, "refractive_index_at_589_nm": 1.93, "refractive_index_at_589_nm_by_polarisation": {"across c": 1.95, "along c": 1.89}, "birefringence_at_long_wavelengths": 0.062, "birefringence_at_589_nm": 0.064, "abbe_number": 44, "onset_of_direct_absorption_at_1_per_μm_eV": 4.46, "onset_above_band_gap_eV": 0.74, "onset_of_direct_absorption_at_10_per_μm_eV": 5.39, "direct_absorption_at_589_nm_per_μm": 0, "efficiency_of_an_ideal_solar_cell_0.5_μm_thick_by_direct_absorption_percent": 0.0}, "ground_state": {"method": "r²SCAN+U", "program": "dft", "energy_above_hull_meV_per_atom": 0, "magnetic_order": "antiferromagnetic"}, "notes_on_the_results": {"notes": ["Every transition is moved up by 1.07 eV, which makes the least direct gap 3.83 eV, as in HSE06. The band gap in HSE06 is 3.72 eV, and without phonons nothing is absorbed between the two.", "The transition across r²SCAN+U's least direct gap is forbidden or nearly so: its Kane energy 2|p|²/m is under 0.01 eV. The first transition at that point whose mean Kane energy is 1 eV or more lies 1.35 eV higher.", "Direct absorption that is under 1 per μm, but can still matter in a thick piece, begins at the least direct gap of 3.83 eV.", "The polarisations' onsets lie close together: their spread, from where one reaches 1 per μm to where all do, is 0.05 eV.", "Up to 11 eV, the mean ε₂, smoothed, has peaks of 2.2 at 7.1 eV and 2.1 at 8.1 eV.", "The order of its spins splits polarisations that the given structure makes alike, so the spread of the onsets is unsure, and the birefringence may owe something to that order."]}, "run_times": {"this_property": ["HSE06 single point with band energies (36 atoms, 18 k-points, bands at 1 k-point, spin-polarised): 2.6 min on 16 vCPUs (AMD EPYC).", "r²SCAN+U single point with independent-particle optics, 2 runs (36 atoms, 128 k-points, spin-polarised): 55 s (1 k-point for the optics, 72 empty bands) and 1.7 h (110 empty bands) on 16 vCPUs (AMD EPYC).", "Together these used 28 vCPU-hours."]}}